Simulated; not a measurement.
{"material": "amorphous SiO₂/largely crystalline HfO₂ with an oxide layer of Nb, at 3.6×10¹⁴ cations/cm²", "family": "thinner and thicker dipole layers between amorphous silica and largely crystalline hafnia", "design": {"dopant": "Nb", "codopant": null, "share": 50, "cations": 4}, "added_cations_1e14_per_cm2": {"Nb": 3.63}, "method": "Learned potentials made this structure. NEP89 quenched the two films, and PET-MAD relaxed them, and then, with every mass set to 25 u, melted the middle of the stack at 5000 K, held it at 3200 K for 4.5 ps, cooled it to 1400 K in 9 ps and then to 100 K, and relaxed it. r²SCAN at 500 eV (PAW, Γ point, dipole correction) then relaxed it for up to 12 steps, towards 0.12 eV/Å. Atoms tagged 0 stayed where the potentials put them, and those tagged 2 moved as one body. The undoped stacks' and crystalline oxides' values were calculated beforehand in the DFT code, with the same PAW files. A threshold shift is the vacuum step of a blank, which is the same stack with a layer of HfO₂, less this stack's. The blank's layer has as many cations as this one. What HSE06 adds to the blank is taken from a blank with eight. No cell was tested for whether bonds still join the silica to the hafnia.", "check_against_measurements": "At this dose the method failed its check. With La, Al and Y, mean shifts from the blank were 0.165 V off, where predicting no shift gives 0.166, though the three came out in the measured order. From the stack with no layer, which wasn't the check's zero, they were 0.05 V off. The measured values were interpolated or scaled from other doses, and the other elements and quantities are unchecked at this one. No measured shift was compared for Nb.", "limits": "There is no silicon channel, gate metal or fixed charge, and the layer was put at the interface by hand. The potentials have no explicit long-range electrostatics. PET-MAD's energies favour large dipoles more than r²SCAN's do, so it probably exaggerates differences between layers. The slab's free faces can set its gap. The melt's height is fixed by an assumed volume for each oxide, which the added thickness mostly repeats.", "note": "This is one small glass. Its step scatters from glass to glass by 0.6 to 1.2 V, depending on the layer, so only the mean of many is a prediction. A state's shares are as the DFT code divides it among the atoms, and another division would give other shares.", "zero_of_the_shifts": "The blank only adds HfO₂ to HfO₂, which should shift nothing, yet its vacuum step lies 0.21 ± 0.05 V from that of the stack with no layer, for an unknown cause. So the zero of these shifts is unsure by about that much, and those from the blank were mostly more negative than the measured ones.", "threshold_shift_of_all_cells_V": {"mean": -0.245, "standard_error": 0.067, "cells": 128, "mean_from_the_stack_with_no_layer": -0.032}, "r2SCAN": {"vacuum_step_hafnia_less_silica_eV": -0.184, "slab_gap_eV": 2.849, "highest_filled_state_shares": {"O": 0.94, "Si": 0.0, "Hf": 0.05, "Nb": 0.0}, "lowest_empty_state_shares": {"O": 0.36, "Si": 0.02, "Hf": 0.02, "Nb": 0.6}, "threshold_shift_V": -1.476, "largest_force_left_eV_per_angstrom": 0.065, "dopants": {"Nb": {"effective_coordination_number": 4.23, "oxygen_bond_angstrom": 1.904, "share_of_its_oxygens_on_Si": 0.2, "share_of_its_oxygens_on_Hf": 0.67}}, "Si_O_Si_bridges": 46, "oxygens_on_one_Si": 4, "O_O_bonds": 0}, "structure_from_the_learned_potentials": {"cell_angstrom": [10.5, 10.5, 28.0], "elements": "O Si O O O O Si O O O Si O O O Si O O Si O Si O Si O O O Si O Si Si O Si Si O O O O Si O O O O O Si O O O O O Si Si Si Si O O O O O O O O Si O O Si Si Si O O Si O Si O O Hf O Hf Hf Hf Hf O Hf O Hf Hf O O Hf O Hf O Hf O Hf O O Hf O O O Hf O Hf O O O O O O O O O O Hf O O O O O O O O O O O Hf Hf Hf O Hf O O Hf O O O O Hf O Hf O Hf O O O Nb O Nb Nb O O Nb O O O O O O O", "tags": "01010000100110100100010101110100001000111101111011010101101111101001001111221122122112121211222211111221222112212122211112221221111212111222212111111111111111", "positions_angstrom": [[2.121, 7.28, 5.115], [6.323, 9.147, 9.725], [10.264, 1.556, 7.85], [3.771, 1.754, 14.006], [2.691, 8.242, 7.604], [8.355, 8.876, 6.67], [4.831, 10.38, 5.999], [0.05, 10.174, 5.889], [3.978, 10.379, 12.295], [6.27, 8.581, 8.237], [0.687, 0.964, 6.626], [2.258, 8.947, 11.156], [1.717, 2.671, 9.602], [10.127, 7.461, 5.486], [1.112, 7.816, 11.218], [0.096, 8.623, 7.902], [5.405, 4.219, 6.265], [5.622, 4.771, 9.837], [1.073, 3.748, 7.455], [0.381, 2.865, 8.609], [3.674, 9.359, 5.42], [8.325, 3.522, 10.458], [3.021, 3.514, 5.592], [7.666, 8.465, 10.327], [0.8, 4.905, 5.131], [4.929, 5.649, 14.007], [6.373, 5.494, 13.334], [4.395, 1.427, 12.552], [0.868, 6.426, 5.699], [3.492, 2.317, 11.585], [1.425, 3.586, 5.88], [3.498, 0.993, 8.221], [4.831, 1.484, 5.525], [4.603, 10.494, 7.591], [6.608, 0.234, 10.093], [6.742, 6.724, 6.508], [9.913, 8.779, 6.44], [4.023, 2.496, 7.823], [3.368, 0.438, 9.74], [1.383, 6.73, 12.405], [8.156, 10.158, 12.245], [8.367, 4.718, 11.598], [6.857, 8.356, 6.752], [6.871, 3.704, 9.708], [9.514, 1.365, 17.602], [9.636, 3.525, 9.472], [6.169, 5.92, 10.854], [1.055, 6.288, 7.317], [2.225, 5.361, 12.684], [7.269, 5.868, 12.056], [1.317, 7.613, 8.207], [8.551, 8.587, 11.675], [0.813, 2.128, 5.476], [10.142, 8.492, 11.408], [2.126, 0.716, 7.369], [2.53, 9.763, 17.399], [0.593, 0.506, 15.572], [6.137, 9.443, 5.756], [8.289, 2.052, 11.171], [1.253, 7.139, 9.747], [3.604, 9.749, 10.838], [7.897, 4.894, 15.312], [3.793, 5.74, 12.825], [5.452, 5.758, 6.878], [7.238, 0.86, 11.459], [3.242, 7.932, 6.087], [4.287, 6.706, 6.271], [4.163, 4.144, 10.13], [4.372, 2.923, 6.28], [5.309, 5.519, 8.485], [2.811, 3.383, 10.602], [8.041, 7.252, 12.461], [3.962, 2.133, 18.514], [7.853, 5.476, 17.444], [2.536, 3.376, 20.864], [4.286, 4.79, 21.35], [3.548, 8.133, 15.993], [9.627, 3.057, 18.82], [4.286, 10.038, 21.363], [6.041, 5.902, 21.07], [5.889, 8.475, 18.765], [9.535, 3.372, 20.868], [0.786, 4.788, 21.35], [2.187, 8.212, 18.79], [2.0, 8.808, 14.686], [2.536, 0.65, 21.067], [9.393, 8.156, 18.694], [4.285, 8.664, 22.835], [0.804, 0.44, 17.642], [7.782, 3.415, 22.822], [4.349, 0.464, 17.372], [8.121, 4.595, 19.199], [9.537, 2.122, 22.452], [2.535, 8.624, 20.88], [4.283, 3.418, 22.821], [0.787, 10.036, 21.363], [5.95, 1.722, 17.079], [7.45, 7.179, 18.572], [0.724, 4.473, 19.275], [0.125, 7.73, 15.652], [6.065, 9.669, 17.2], [7.788, 4.788, 21.353], [0.786, 6.222, 22.881], [6.115, 4.593, 17.365], [4.287, 0.979, 22.88], [6.033, 3.378, 20.866], [6.034, 8.626, 20.88], [9.705, 2.633, 14.241], [7.612, 2.138, 18.908], [0.787, 0.978, 22.882], [0.789, 3.417, 22.82], [6.015, 1.49, 12.352], [2.537, 7.369, 22.459], [4.233, 4.558, 19.297], [7.792, 6.222, 22.883], [9.536, 0.645, 21.072], [6.038, 0.65, 21.069], [0.582, 7.208, 19.113], [10.455, 5.901, 14.706], [1.19, 0.603, 13.209], [10.062, 9.23, 17.125], [9.538, 5.9, 21.065], [9.534, 8.622, 20.878], [4.286, 6.223, 22.879], [5.792, 3.19, 18.66], [7.785, 10.036, 21.365], [6.037, 2.126, 22.45], [9.308, 6.898, 16.933], [2.494, 3.609, 18.785], [4.167, 7.653, 17.973], [2.685, 1.618, 16.138], [2.537, 2.127, 22.449], [1.098, 2.077, 18.723], [2.535, 5.902, 21.065], [0.798, 9.768, 19.289], [1.966, 4.326, 13.976], [7.623, 0.635, 17.516], [7.787, 0.977, 22.885], [9.538, 7.368, 22.459], [0.787, 8.664, 22.835], [6.038, 7.371, 22.461], [4.456, 9.971, 19.232], [7.782, 8.662, 22.836], [9.592, 4.086, 17.031], [9.562, 4.293, 15.135], [4.658, 4.238, 14.817], [3.061, 3.388, 15.232], [9.657, 0.455, 14.294], [8.271, 0.562, 15.436], [1.822, 7.35, 16.748], [2.317, 0.202, 14.582], [7.843, 9.746, 19.108], [4.869, 8.828, 10.392], [9.78, 9.092, 14.263], [2.57, 4.19, 16.775], [4.705, 6.896, 14.981], [1.907, 4.453, 11.396], [4.121, 10.004, 15.434]]}, "structure_after_r2SCAN": {"cell_angstrom": [10.5, 10.5, 28.0], "elements": "O Si O O O O Si O O O Si O O O Si O O Si O Si O Si O O O Si O Si Si O Si Si O O O O Si O O O O O Si O O O O O Si Si Si Si O O O O O O O O Si O O Si Si Si O O Si O Si O O Hf O Hf Hf Hf Hf O Hf O Hf Hf O O Hf O Hf O Hf O Hf O O Hf O O O Hf O Hf O O O O O O O O O O Hf O O O O O O O O O O O Hf Hf Hf O Hf O O Hf O O O O Hf O Hf O Hf O O O Nb O Nb Nb O O Nb O O O O O O O", "tags": "01010000100110100100010101110100001000111101111011010101101111101001001111221122122112121211222211111221222112212122211112221221111212111222212111111111111111", "positions_angstrom": [[2.121, 7.28, 5.115], [6.303, 9.118, 9.738], [10.264, 1.556, 7.85], [3.785, 1.698, 14.048], [2.691, 8.242, 7.604], [8.355, 8.876, 6.67], [4.831, 10.38, 5.999], [0.05, 10.174, 5.889], [4.025, 10.349, 12.265], [6.27, 8.581, 8.237], [0.687, 0.964, 6.626], [2.238, 8.956, 11.156], [1.715, 2.665, 9.604], [10.127, 7.461, 5.486], [1.106, 7.809, 11.228], [0.096, 8.623, 7.902], [5.405, 4.219, 6.265], [5.615, 4.751, 9.836], [1.073, 3.748, 7.455], [0.381, 2.865, 8.609], [3.674, 9.359, 5.42], [8.312, 3.5, 10.455], [3.021, 3.514, 5.592], [7.651, 8.433, 10.322], [0.8, 4.905, 5.131], [4.924, 5.624, 14.032], [6.37, 5.474, 13.356], [4.389, 1.394, 12.582], [0.868, 6.426, 5.699], [3.478, 2.294, 11.622], [1.425, 3.586, 5.88], [3.498, 0.993, 8.221], [4.831, 1.484, 5.525], [4.603, 10.494, 7.591], [6.558, 0.204, 10.119], [6.742, 6.724, 6.508], [9.913, 8.779, 6.44], [4.023, 2.496, 7.823], [3.366, 0.43, 9.733], [1.397, 6.717, 12.401], [8.116, 10.125, 12.236], [8.345, 4.69, 11.598], [6.857, 8.356, 6.752], [6.872, 3.697, 9.684], [9.542, 1.346, 17.748], [9.63, 3.516, 9.471], [6.151, 5.889, 10.867], [1.055, 6.288, 7.317], [2.234, 5.344, 12.707], [7.253, 5.841, 12.067], [1.317, 7.613, 8.207], [8.531, 8.568, 11.677], [0.813, 2.128, 5.476], [10.126, 8.466, 11.422], [2.126, 0.716, 7.369], [2.543, 9.769, 17.457], [0.607, 0.545, 15.686], [6.137, 9.443, 5.756], [8.263, 2.021, 11.146], [1.248, 7.147, 9.745], [3.599, 9.73, 10.826], [7.946, 4.957, 15.349], [3.802, 5.728, 12.84], [5.452, 5.758, 6.878], [7.213, 0.835, 11.472], [3.242, 7.932, 6.087], [4.287, 6.706, 6.271], [4.17, 4.096, 10.124], [4.372, 2.923, 6.28], [5.309, 5.519, 8.485], [2.811, 3.358, 10.626], [8.02, 7.231, 12.458], [3.98, 2.15, 18.585], [7.873, 5.486, 17.512], [2.556, 3.386, 20.949], [4.306, 4.8, 21.434], [3.568, 8.093, 16.084], [9.655, 3.076, 18.907], [4.306, 10.047, 21.448], [6.06, 5.912, 21.154], [5.925, 8.502, 18.854], [9.555, 3.382, 20.953], [0.806, 4.798, 21.434], [2.209, 8.226, 18.882], [1.99, 8.788, 14.807], [2.556, 0.66, 21.152], [9.422, 8.155, 18.785], [4.305, 8.674, 22.92], [0.826, 0.448, 17.753], [7.802, 3.425, 22.907], [4.376, 0.47, 17.453], [8.14, 4.615, 19.266], [9.557, 2.132, 22.536], [2.555, 8.634, 20.964], [4.302, 3.428, 22.905], [0.807, 10.046, 21.448], [5.964, 1.737, 17.159], [7.449, 7.188, 18.612], [0.747, 4.483, 19.344], [0.161, 7.73, 15.755], [6.09, 9.696, 17.286], [7.808, 4.798, 21.438], [0.806, 6.232, 22.965], [6.145, 4.587, 17.41], [4.306, 0.989, 22.965], [6.053, 3.388, 20.95], [6.054, 8.635, 20.965], [9.734, 2.645, 14.29], [7.626, 2.157, 18.99], [0.807, 0.988, 22.966], [0.809, 3.426, 22.905], [6.015, 1.489, 12.379], [2.556, 7.379, 22.544], [4.258, 4.577, 19.369], [7.812, 6.232, 22.968], [9.556, 0.655, 21.157], [6.058, 0.66, 21.154], [0.617, 7.226, 19.226], [10.513, 5.917, 14.783], [1.247, 0.564, 13.319], [10.113, 9.217, 17.218], [9.557, 5.91, 21.15], [9.554, 8.632, 20.963], [4.306, 6.233, 22.964], [5.814, 3.21, 18.732], [7.805, 10.046, 21.45], [6.056, 2.136, 22.535], [9.372, 6.884, 17.051], [2.525, 3.625, 18.864], [4.207, 7.68, 18.04], [2.731, 1.608, 16.21], [2.557, 2.136, 22.534], [1.137, 2.096, 18.796], [2.555, 5.912, 21.149], [0.82, 9.772, 19.377], [1.986, 4.316, 14.001], [7.638, 0.658, 17.614], [7.806, 0.987, 22.97], [9.558, 7.378, 22.544], [0.806, 8.673, 22.92], [6.058, 7.381, 22.546], [4.462, 9.98, 19.308], [7.801, 8.672, 22.921], [9.597, 4.063, 17.088], [9.596, 4.313, 15.198], [4.66, 4.205, 14.822], [3.071, 3.363, 15.273], [9.695, 0.48, 14.407], [8.311, 0.594, 15.552], [1.846, 7.325, 16.854], [2.343, 0.176, 14.715], [7.856, 9.742, 19.196], [4.834, 8.777, 10.356], [9.795, 9.122, 14.356], [2.603, 4.174, 16.807], [4.69, 6.857, 15.019], [1.921, 4.443, 11.409], [4.146, 9.96, 15.506]]}, "run_times": ["melt and quench of 2 cells with the learned potential PET-MAD, 64 runs (158 atoms): 1,985 to 5,702 s each on 4 vCPUs (AMD EPYC, Intel Xeon).", "r²SCAN relaxation, 128 runs (158 atoms): 85 to 743 s each on 16 vCPUs (AMD EPYC, Intel Xeon).", "HSE06 single point, 4 runs (158 atoms): 402 to 542 s each on 16 vCPUs (AMD EPYC)."]}